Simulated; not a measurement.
{"formula": "Gd", "space_group": "P6_3/mmc", "property": "magnetic ground state among collinear orders", "method": {"name": "r²SCAN", "program": "dft", "known_error": "On compounds whose moments are Gd's in our tests, it told rightly whether a magnet has a net moment or is an antiferromagnet in 74 of 88, and gave a net moment to 14 of the 68 antiferromagnets. Its competing phases and elements may have used any of our builds. Put on one zero, their energies agreed within 0.13 meV per atom in nine of ten, but about one magnetic run in fifty ended in another state."}, "notes": ["The moments are spins alone, and a site's is that within a sphere whose radius is about 0.4 of its atom's shortest bond.", "A label such as Gd1 counts that element's sites, in the structure's order.", "r²SCAN can choose the wrong magnetic order in a metal."], "caution": "Some of these results are doubtful; see the notes after them.", "structure": {"cell": {"a": 3.664, "c": 11.835}, "sites": [["Gd", "2a", 0, 0, 0], ["Gd", "2c", "1/3", "2/3", 0.25]], "relaxed_in": "r²SCAN", "starting_structure": "a calculated one from the Materials Project"}, "values": {"magnetic_order": "antiferromagnetic", "kind_of_order_is_decided_in_this_method": true, "net_moment_μB_per_formula_unit": 0.0, "site_moments_μB": {"Gd1": [7.7, -7.7], "Gd2": [7.55, -7.55]}, "list_of_orders": [{"order": "the ground state's order (spins opposed in half of the Gd1–Gd2 pairs at 3.65 Å and none of the Gd1–Gd1 pairs at 3.66 Å)", "energy_meV_per_magnetic_atom": -3.2}, {"order": "parallel spins", "energy_meV_per_magnetic_atom": 0}, {"order": "spins opposed in 2/3 of the Gd1–Gd2 pairs at 3.65 Å and 1/3 of the Gd1–Gd1 pairs at 3.66 Å", "energy_meV_per_magnetic_atom": 14.3}, {"order": "spins opposed in all of the Gd1–Gd2 pairs at 3.65 Å and none of the Gd1–Gd1 pairs at 3.66 Å", "energy_meV_per_magnetic_atom": 55}]}, "measured": ["Measured on Gd (phase not stated): saturation moment per atom 7.63 μB (observed saturation moment).", "Measured on Gd (α): saturation moment per atom 7.63 μB (at ~0 K, easy axis 30° to c).", "Measured on Gd (hexagonal, P63/mmc): saturation moment per atom 7.35 μB."], "ground_state": {"method": "r²SCAN", "program": "dft", "energy_above_hull_meV_per_atom": 32}, "notes_on_the_results": {"notes": ["By their coarse meshes of k-points, the list's energies can be several meV off.", "Another structure of this formula, a measured one (COD 9010991) in space group P6_3/mmc too but with its atoms arranged differently, lies 32 meV per atom below the crystal.", "Spins are opposed in half of the Gd1–Gd2 pairs at 3.64 Å and in none of the Gd1–Gd1 pairs at 3.66 Å. The spins form (001) layers 3.0 Å apart, two up and two down.", "This is the lowest state found from seven collinear starts. The list's distances and energies, per Gd, are from rougher runs with fewer k-points, on the structure relaxed from parallel spins. With the two compared states relaxed and with the full k-points, this state lies 10.4 meV per Gd below parallel spins. The list leaves out further states, from +41 up.", "By our own fit to the orders' energies, the couplings compete. So a non-collinear order, which this search leaves out, is likely to be lower.", "In its magnetic order, a distortion shifts atoms by up to 0.05 Å, which is averaged out in the structure that is given."]}}